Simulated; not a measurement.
{"step": "CHNH* → CNH* + H*", "face": "Mo₅Si₃(110)", "about": "Part of a network of reactions for the thermal atomic layer deposition of Mo5Si3 on itself. The slab was cut from the crystal at rev-vdW-DF2's lattice (a = 9.661, c = 4.905 Å), and is 6.8 Å thick, with its lowest 39% of atoms held and Si outermost. In rev-vdW-DF2 it had the lowest surface energy of 18 endings of 3 low-index faces that aren't polar, each in its smallest cell, at chemical potentials midway between those of the film's equilibria with its two neighbouring solids. In rev-vdW-DF2's tests of this slab with Cl, CO and an adatom, a finer k-mesh than the energies' moved an energy of adsorption by up to 0.01 eV (0.7%), a wider cell (where the site was the same) by 0.010 eV (0.5%), and more held layers by 0.11 eV (5.8%), where the percentages are of those energies' mean size.", "method": "Plane-wave PAW DFT in our DFT code. rev-vdW-DF2 made the structures and vibrations, from starts that learned potentials proposed, and r²SCAN+rVV10, optB88-vdW and RPBE are single points on those structures. optB88-vdW is close kin to rev-vdW-DF2, so their agreement shows little, and RPBE has no dispersion, so it binds large fragments too weakly. A star marks what is adsorbed. Each fragment is alone in its cell on a clean face, where a film that grows is crowded and rough. Energies are electronic, with no zero-point energy unless they say so. The slab is Mo30Si24, with its lowest 21 atoms held, in a cell of 1.01 nm² by 22.5 Å, with a dipole correction. Its k-mesh is 2×2 shifted for structures and 3×3 for energies, which are extrapolated from a Gaussian smearing of 0.2 eV. Each energy had a search for lower electronic states. rev-vdW-DF2's also tested for a magnet, and the other methods have spin only where it found one. Wavenumbers are with the slab held still, so by the reduced mass the stretch of a bond to one of its atoms is too low, by up to about half where that atom is much the lighter. Reactants and products are each at their lowest found, and apart, from runs that aren't among those timed here. Atoms count as bonded within 1.22 times the sum of their covalent radii plus 0.1 Å, and hollows of different stacking aren't told apart.", "search": "The learned potential PET-MAD began 18 scans and 40 guesses with the bonds half made, and refined the lowest, which it also tried at 24 other places. Another learned potential climbed from 32 copies of the lowest tops. DFT tried 4 of the lowest paths, and a lower one may exist. Moves between sites and conformers are taken to be faster than the step. One calculator jumped between all these structures, which is the likely cause of any warning on its trajectory's energy.", "known_errors": ["Against 15 barriers of small molecules on Ru, Rh, Ir and NiAl, derived from measurements (three are those of functionals that match molecular beams, one of them RPBE), the mean absolute error was 0.41 eV (46% of the mean size) in rev-vdW-DF2, 0.50 (55%) in r²SCAN+rVV10, 0.35 (39%) in optB88-vdW and 0.16 (18%) in RPBE. On average rev-vdW-DF2 put the 7 from the gas 0.56 eV (77%) too low, the 5 splittings on the surface 0.29 eV (31%) too low and the 3 recombinations 0.28 eV (22%) too high. In rev-vdW-DF2, 29 differences between them of over 0.2 eV (0.87 on average) were 58% off, and 86% had the right sign. So rev-vdW-DF2 missed our pass mark (0.2 eV and 25%, with differences under 50% off and 85% right in sign). RPBE met it. Trends between faces are barely tested. No measured case had a halogen, a precursor or a large ligand, or was on Mo or a silicide.", "A random 162 steps were searched again on PET-MAD alone, about three times as hard and from another seed. In rev-vdW-DF2 its top was over 0.1 eV lower (about 14% of a typical barrier) in 24, and that much higher in 11. Only 10 of the lower ones were converged saddles that lead to the products, and those were at most 0.5 eV lower.", "As a test of the program alone, VASP made r²SCAN+rVV10 single points on the same structures for 1099 steps of smaller fragments without spin. Its barriers differed from our DFT code's by a mean 0.004 eV (0.6% of their mean size), and by at most 0.03."], "outcome": "The top is a saddle that was converged on DFT's forces, with a negative curvature along its mode. DFT relaxations from its two sides gave the structures before and after it. Those could stop at 0.05 eV/Å, so either may be a shelf and no true minimum.", "top_above_the_reactants_eV": {"rev-vdW-DF2": 1.3, "r²SCAN+rVV10": 1.4, "optB88-vdW": 1.24, "RPBE": 1.04, "range": "0.36 eV, 29% of their mean size (0.16 eV without RPBE)"}, "reaction_energy_eV": {"rev-vdW-DF2": 0.39, "r²SCAN+rVV10": 0.39, "optB88-vdW": 0.37, "RPBE": 0.29, "range": "0.10 eV, 28% of their mean size (0.02 eV without RPBE)", "signs": "agree"}, "rates": {"about": "By transition-state theory, at kT/h over the highest in free energy of the top and the two sides, with no tunnelling, diffusion or count of equivalent paths. Where two fragments meet, a constant is per site, and is to be multiplied by both coverages. The adsorbate's atoms vibrate harmonically on a rigid slab, with imaginary modes and those under 50 cm⁻¹ raised to that, which understates the entropy of what is loosely bound.", "°C": [200, 300, 400], "forward": {"rev-vdW-DF2_zero_point_change_to_the_top_eV": -0.2, "rev-vdW-DF2_prefactor_over_the_top_at_300_°C_per_s": "1.7e+14", "log10_rate_constant_per_s": {"rev-vdW-DF2": [2.3, 4.5, 6.1], "r²SCAN+rVV10": [1.3, 3.7, 5.4], "optB88-vdW": [3.0, 5.1, 6.6], "RPBE": [5.1, 6.8, 8.0], "range": [3.8, 3.1, 2.6], "range_without_RPBE": [1.7, 1.4, 1.2]}}, "backward": {"rev-vdW-DF2_zero_point_change_to_the_top_eV": -0.04, "rev-vdW-DF2_prefactor_over_the_top_at_300_°C_per_s": "3.2e+13", "log10_rate_constant_per_s": {"rev-vdW-DF2": [4.1, 5.8, 7.0], "r²SCAN+rVV10": [3.0, 4.9, 6.3], "optB88-vdW": [4.5, 6.2, 7.3], "RPBE": [5.8, 7.2, 8.2], "range": [2.8, 2.3, 1.9], "range_without_RPBE": [1.5, 1.3, 1.0]}}}, "in_rev-vdW-DF2": {"apart": {"CHNH*": "C to 1 Mo and 1 Si; N to 2 Mo", "CNH*": "C to 2 Mo; N to 1 Mo", "H*": "H to 2 Mo"}, "along_the_path": {"before": {"eV_against_the_top_on_the_structures_mesh": -0.14, "parting_C1–H2_Å": 1.25, "bonded": "C to 2 Mo; H to 1 Mo"}, "top": {"eV_against_the_top_on_the_structures_mesh": 0.0, "parting_C1–H2_Å": 1.84, "bonded": "C to 1 Mo; H to 1 Mo"}, "after": {"eV_against_the_top_on_the_structures_mesh": -0.01, "parting_C1–H2_Å": 2.06, "bonded": "C to 1 Mo; H to 1 Mo"}}, "at_the_top": {"bonds_to_the_slab_Å": {"C1–Mo(s)": [2.04], "H2–Mo(s)": [1.71]}, "own_bonds_Å": {"C1–N3": 1.22, "N3–H4": 1.02}, "bader_charge_e": -0.52, "bader_charges_e": {"C1": 0.55, "H2": -0.24, "N3": -1.27, "H4": 0.44}, "work_function_eV": {"clean": 4.92, "with_it": 4.6}, "d_band_centre_of_the_bonded_atoms_when_clean_eV": -0.32, "largest_move_of_a_slab_atom_Å": 0.19, "wavenumbers_cm-1": "110i 49 199 288 364 405 496 555 774 1787 1849 3507", "structure_Å": "C1 0.00 0.00 1.09; H2 1.13 1.43 0.87; N3 -0.01 -0.08 2.30; H4 0.52 0.46 2.99; Mo(s) -0.52 -0.50 -0.83; Mo(s) 1.34 1.52 -0.83"}}, "run_times": ["a search for a fragment's poses with the learned potential PET-MAD (58 atoms): 181 s on 16 vCPUs (AMD EPYC).", "a search for a step's saddles with the learned potential PET-MAD (58 atoms): 663 s on 16 vCPUs (AMD EPYC).", "rev-vdW-DF2 search for a saddle and its ends in our DFT code, with the learned potential PET-MAD choosing the steps, 2 runs (58 atoms): 351 to 659 s each on 16 vCPUs (AMD EPYC, Intel Xeon).", "rev-vdW-DF2 relaxation of a slab in our DFT code (54 atoms): 20 s on 16 vCPUs (AMD EPYC).", "rev-vdW-DF2 single point on a slab in our DFT code, with a search for lower electronic states, 3 runs (54 to 58 atoms): 14 to 144 s each on 16 vCPUs (AMD EPYC, Intel Xeon).", "r²SCAN+rVV10 single point on a slab in our DFT code, with a search for lower electronic states, 2 runs (54 to 58 atoms): 104 to 105 s each on 16 vCPUs (AMD EPYC, Intel Xeon).", "optB88-vdW single point on a slab in our DFT code, with a search for lower electronic states, 2 runs (54 to 58 atoms): 19 to 128 s each on 16 vCPUs (AMD EPYC, Intel Xeon).", "RPBE single point on a slab in our DFT code, with a search for lower electronic states, 2 runs (54 to 58 atoms): 16 to 20 s each on 16 vCPUs (AMD EPYC).", "searches for saddles and their ends with a learned potential, and not DFT (58 atoms): 20 s on one shared H100.", "rev-vdW-DF2 force constants of an adsorbate by finite differences in our DFT code (58 atoms): 720 s on 16 vCPUs (Intel Xeon)."]}